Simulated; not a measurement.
{"formula": "SrIrPdAl5", "space_group": "Imm2", "property": "electric field gradients and quadrupole couplings", "method": {"name": "r²SCAN", "program": "our DFT code", "known_error": "These runs use's own PAW data, which differ from the ground state's."}, "notes": ["The gradients are for atoms at rest. Vzz is the tensor's principal value of largest size. A coupling is the size of eQVzz/h, for the isotope's tabulated quadrupole moment Q (Stone, IAEA, INDC(NDS)-0833, 2021). A site's number counts its element's sites in the structure's order.", "Spin–orbit coupling is left out, which can move the gradients at and beside Ir. In our tests it moved some heavy elements' by next to nothing, and Bi's in Bi₂Se₃ by over half.", "At Sr, Pd, Al1, Al2 and Al3, a coarser mesh of k-points may change the gradient by up to a quarter, or by 0.04 × 10²¹ V/m² where it is small."], "caution": "Some of these results are doubtful; see the notes after them.", "values": {"sites": {"Sr": {"Vzz_1e21_V_per_m2": 7.19, "asymmetry": 0.18, "isotope": "87Sr", "quadrupole_coupling_size_MHz": 53.1, "highest_NQR_line_MHz": 8.82}, "Ir": {"Vzz_1e21_V_per_m2": -2.71, "asymmetry": 0.8, "Vzz_axis": "along b", "isotope": "191Ir", "quadrupole_coupling_size_MHz": 53.4, "highest_NQR_line_MHz": 29.4}, "Pd": {"Vzz_1e21_V_per_m2": 1.35, "asymmetry": 0.2, "isotope": "105Pd", "quadrupole_coupling_size_MHz": 21.6, "highest_NQR_line_MHz": 6.42}, "Al1": {"Vzz_1e21_V_per_m2": -5.99, "asymmetry": 0.01, "isotope": "27Al", "quadrupole_coupling_size_MHz": 21.2, "highest_NQR_line_MHz": 6.37}, "Al2": {"Vzz_1e21_V_per_m2": 2.72, "asymmetry": 0.09, "isotope": "27Al", "quadrupole_coupling_size_MHz": 9.63, "highest_NQR_line_MHz": 2.88}, "Al3": {"Vzz_1e21_V_per_m2": -2.3, "asymmetry": 0.67, "isotope": "27Al", "quadrupole_coupling_size_MHz": 8.16, "highest_NQR_line_MHz": 2.28}}}, "structure": {"cell": {"a": 4.111, "b": 7.317, "c": 10.065}, "sites": [["Sr", "2a", 0, 0, 0], ["Ir", "2b", 0, 0.5, 0.2331], ["Pd", "2b", 0, 0.5, 0.762], ["Al", "2b", 0, 0.5, 0.9979], ["Al", "4d", 0, 0.1854, 0.6613], ["Al", "4d", 0, 0.1923, 0.3422]], "relaxed_in": "r²SCAN", "starting_structure": "a calculated one from the Open Quantum Materials Database"}, "ground_state": {"method": "r²SCAN", "program": "our DFT code", "energy_above_hull_meV_per_atom": 27, "magnetic_order": "none"}, "notes_on_the_results": {"notes": ["At Ir, a coarser mesh of k-points changes the gradient by 14%.", "By Löwdin's projections in our DFT code, Ir's d orbitals hold 8.25 electrons, and dxy + dx²−y² − (dxz + dyz)/2 − dz² is +0.05, with z along the axis of Vzz. These counts move charge from anions to cations, so they compare only between sites with like neighbours, and to about 0.03 electron. A positive imbalance makes Vzz more positive, but uneven p orbitals, which aren't counted, often outweigh it.", "The gradient at Pd is what is left of large parts that cancel. In our repeats of gradients over 0.3 × 10²¹ V/m² that passed our other checks, our DFT code's and VASP's sizes differed by over a quarter at 3 of 36 sites of Pd.", "The gradient at Ir is less sure than the known error says."]}, "run_times": {"this_property": ["Our DFT code, r²SCAN single point with electric field gradients (8 atoms, 2,560 k-points): 2.7 min on 4 vCPUs (Intel Xeon).", "Our DFT code, r²SCAN single point with electric field gradients on a coarser k-mesh as a check (8 atoms, 1,536 k-points): 35 s on 4 vCPUs (Intel Xeon).", "Our DFT code, r²SCAN single point (8 atoms, 576 k-points): 45 s on 4 vCPUs (Intel Xeon).", "Together these used 16 vCPU-minutes."]}}